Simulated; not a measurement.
{"formula": "RbAuH3", "space_group": "I4/mmm", "property": "spin–orbit splittings at the band edges", "method": {"name": "r²SCAN with spin–orbit coupling", "program": "dft", "known_error": "In our tests on 11 semiconductors with no atom heavier than tellurium, r²SCAN's split-off energies were typically 5% under the measured ones (in Carrier and Wei, arXiv:cond-mat/0403409), while its gaps are usually too narrow, and its spin splittings have had only one test against measurement (Sakano et al., arXiv:1205.3005)."}, "notes": ["The bands, and so the gap, were made self-consistent with spin–orbit coupling, with no atom moved.", "The crystal has an inversion, which with time reversal keeps every level twofold, so no band's spins are split.", "Coordinates of k are in the reciprocal axes of the conventional cell.", "The remaining notes are on the crystal's structure and ground state.", "The gap in r²SCAN is typically 20 to 30% too narrow, by our tests."], "values": {"r²SCAN_gap_without_the_coupling_eV": 2.65, "r²SCAN_gap_with_the_coupling_eV": 2.59, "valence_top_at": "near k = (0.43, 0, 0)", "conduction_bottom_at": "near k = (0.49, 0, 0)", "valence_spin_splitting_meV": 0, "valence_spin_splitting_coefficient_α_eV_Å": 0, "conduction_spin_splitting_meV": 0, "conduction_spin_splitting_coefficient_α_eV_Å": 0}, "structure": {"cell": {"a": 6.092, "c": 8.739}, "sites": [["Rb", "4d", 0, 0.5, 0.25], ["Au", "2a", 0, 0, 0], ["Au", "2b", 0, 0, 0.5], ["H", "4e", 0, 0, 0.1891], ["H", "8h", 0.309, 0.309, 0]], "relaxed_in": "r²SCAN", "starting_structure": "a calculated one, made by putting other elements into a structure from the Materials Project or the Crystallography Open Database and relaxing it with the learned potential PET-OMat"}, "ground_state": {"method": "r²SCAN", "program": "dft", "energy_above_hull_meV_per_atom": 4, "magnetic_order": "none"}, "notes_on_the_results": {"notes": ["Without the coupling, neither edge is a threefold level that lies clear of the other bands, so no split-off energy is given.", "The remaining notes are on the crystal's structure and ground state.", "The crystal's relaxation began in space group Immm with 10 atoms in the primitive cell, and ended within 0.03 Å of the higher symmetry of space group I4/mmm."]}, "run_times": {"this_property": ["r²SCAN+SOC single point with band energies (10 atoms, 72 k-points, with a search for the band edges over many further k-points): 10 s on 16 vCPUs (Intel Xeon)."]}}